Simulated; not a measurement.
{"material": "amorphous Nb₀.₉Si₀.₁O₂.₄₅ on monolayer MoS₂", "family": "amorphous insulators on monolayer channels", "design": {"channel": "MoS2", "host": "Nb", "guest": "Si", "share": 0.1, "nitrogen": 0}, "what": "one periodic stack of amorphous Nb₀.₉Si₀.₁O₂.₄₅ and monolayer MoS₂, with two interfaces", "formula": "Mo12Nb28H8O80S24Si3", "method": "A stack is periodic, with one perfect trigonal prismatic sheet of 12 formula units between the two faces of a film of the insulator. The film was melted and quenched alone by the learned potential PET-MAD, with every mass set to 25 u, and four hydrogens on each face, which extra anions balance (two H₂O in an oxide). Restraints kept it within 21 Å, the anions apart, and each hydrogen on an anion near its face. That potential, with D3's dispersion, laid the sheet on the film and set the stack's height. Then r²SCAN+rVV10 relaxed its atoms for up to about eight steps at Γ, and r²SCAN at one other k-point lined up the sheet and the film's middle by the potentials at their atoms. The insulator's edges are medians over 6 cells of the glass alone, which PET-MAD quenched and r²SCAN relaxed. They are from PBE0 with 1/ε∞ of exact exchange, in one snapshot of PET-MAD's zero-point and 300 K vibrations. The sheet is cut from the 2H crystal, as r²SCAN+rVV10 relaxes that. Its edges are the free sheet's in HSE06, each moved as spin–orbit coupling moves r²SCAN's. The code is our DFT code, but for the crystal, the spin–orbit shifts and the glass's ε∞, which are VASP's.", "check_against_measurements": {"summary": "This method failed its check, against 20 barriers for holes by photoemission on MoS₂ and WS₂ of one or more layers. A change of insulator was 1.31 eV off (root mean square), where 0.5 was allowed and predicting no change gives 1.28. The values were 1.0 eV off, and the worst, one each of TiO₂ and ZnO, 2.5 eV. Three changes of channel on silica were 0.95 eV off, against 0.57. Six conduction edges by internal photoemission were from 0.4 eV too low to 1.4 eV too high. These figures are from before hydrogen was tethered to the anions in the melt. The channel's gap, which the barrier for electrons subtracts, is unchecked, as are the density, the permittivity and the bonds.", "properties": {}}, "caveats": ["The barriers rest on the dipoles of the film's faces, which the potential and the assumed amount of hydrogen set, and the standard errors leave that out. The potential feels no long-range field, and nothing keeps a film unpolarised. So a stack's barriers are for the film's middle, between faces whose own can differ by 2 eV. An insulator that is grown on a sheet may meet it quite differently, and its screening of the sheet's gap isn't included.", "A stack has a gap if r²SCAN gives it over 0.3 eV at its one k-point. The others are averaged in, and the mean is unsound if they are the majority.", "By our own rule, a cell is partly crystallised if its cations' strongest Bragg peak is over half a perfect crystal's. Glassy ones have 0.15 to 0.4 of it, and some lie between.", "The hybrid's gaps of these glasses can miss those of real films by about 2 eV either way. Silica's is 9.9 eV against a measured 8.9 (Afanas'ev and Stesmans, 2000).", "The quick quench leaves defects in some films, such as molecules of water, or silicon with under four anions."], "this_stack": {"electron_barrier_ev": 0.225, "hole_barrier_ev": 2.906, "r2scan_gap_at_one_k_point_ev": 1.461}, "mean_of_all_stacks": {"electron_barrier_ev": 0.365, "hole_barrier_ev": 2.767, "percent_with_a_gap": 100.0}, "partly_crystallised": false, "strongest_bragg_peak_of_the_cations": 0.322, "closest_pair_across_without_hydrogen": {"atoms": "S–O", "angstrom": 2.87}, "hydrogens_on_no_anion": 0, "oxygens_with_two_or_more_hydrogens": 2, "silicons_with_under_four_anions": 0, "quench_ps": 14.1, "structure_from_learned_potential": {"lattice_angstrom": [[11.0, 0.0, 0.0], [-5.5, 9.526, 0.0], [0.0, 0.0, 24.881]], "sites_fractional": [["Mo", 0.1978, 0.6709, 0.0654], ["S", 0.8642, 0.3358, 0.0034], ["S", 0.8645, 0.3394, 0.1281], ["Mo", 0.3638, 0.0038, 0.0664], ["S", 0.0324, 0.6728, 0.0023], ["S", 0.0302, 0.671, 0.1272], ["Mo", 0.1967, 0.1713, 0.0661], ["S", 0.8657, 0.8401, 0.0026], ["S", 0.864, 0.8375, 0.1276], ["Mo", 0.3637, 0.5035, 0.0654], ["S", 0.0308, 0.1712, 0.0034], ["S", 0.0305, 0.1716, 0.1287], ["Mo", 0.5315, 0.8379, 0.0657], ["S", 0.1967, 0.5034, 0.0031], ["S", 0.1978, 0.5046, 0.1281], ["Mo", 0.5303, 0.3371, 0.0653], ["S", 0.1983, 0.0056, 0.0036], ["S", 0.1961, 0.0042, 0.1285], ["Mo", 0.6983, 0.6722, 0.0643], ["S", 0.3626, 0.3359, 0.0033], ["S", 0.3646, 0.3385, 0.1281], ["Mo", 0.8645, 0.005, 0.0658], ["S", 0.53, 0.6713, 0.0026], ["S", 0.5316, 0.6706, 0.1275], ["Mo", 0.6976, 0.1701, 0.0663], ["S", 0.365, 0.8387, 0.0034], ["S", 0.3648, 0.8369, 0.1283], ["Mo", 0.8655, 0.5047, 0.0642], ["S", 0.5305, 0.1686, 0.0042], ["S", 0.5308, 0.172, 0.1288], ["Mo", 0.0309, 0.8383, 0.0653], ["S", 0.6971, 0.5038, 0.002], ["S", 0.7005, 0.5067, 0.1255], ["Mo", 0.0307, 0.3372, 0.066], ["S", 0.6978, 0.0045, 0.0034], ["S", 0.6975, 0.0036, 0.1286], ["O", 0.4254, 0.7905, 0.5626], ["O", 0.9915, 0.3132, 0.6375], ["Nb", 0.0365, 0.8633, 0.7317], ["Nb", 0.3822, 0.3725, 0.606], ["Nb", 0.4078, 0.9093, 0.4127], ["O", 0.5269, 0.4457, 0.6789], ["O", 0.4963, 0.1796, 0.719], ["O", 0.6819, 0.0537, 0.2895], ["O", 0.1179, 0.3833, 0.3688], ["Nb", 0.1736, 0.5484, 0.4173], ["O", 0.9628, 0.1998, 0.8597], ["Nb", 0.2047, 0.3024, 0.4882], ["O", 0.9757, 0.6881, 0.7692], ["O", 0.6608, 0.9891, 0.5827], ["O", 0.9548, 0.7149, 0.5758], ["O", 0.4907, 0.2859, 0.3171], ["O", 0.5362, 0.6243, 0.7649], ["O", 0.274, 0.4879, 0.4659], ["O", 0.2378, 0.9269, 0.7463], ["O", 0.8591, 0.3522, 0.2995], ["O", 0.5969, 0.4336, 0.2268], ["Nb", 0.5714, 0.7615, 0.5886], ["O", 0.0197, 0.4549, 0.8709], ["Nb", 0.1404, 0.4723, 0.6716], ["O", 0.2417, 0.2326, 0.3499], ["O", 0.3015, 0.9502, 0.5895], ["Si", 0.6432, 0.5666, 0.3758], ["Nb", 0.3958, 0.2429, 0.3858], ["O", 0.6716, 0.7115, 0.402], ["O", 0.7857, 0.5554, 0.3691], ["Nb", 0.67, 0.4217, 0.5272], ["O", 0.9195, 0.1908, 0.7621], ["Nb", 0.8238, 0.2579, 0.8344], ["O", 0.4163, 0.0899, 0.4024], ["O", 0.2178, 0.2851, 0.564], ["O", 0.4687, 0.5645, 0.5834], ["O", 0.6654, 0.1243, 0.7917], ["O", 0.4774, 0.7875, 0.2637], ["O", 0.0295, 0.5018, 0.7239], ["O", 0.6908, 0.8898, 0.7596], ["O", 0.1893, 0.5998, 0.6238], ["O", 0.6848, 0.8023, 0.5187], ["Nb", 0.9137, 0.5331, 0.3236], ["O", 0.7291, 0.236, 0.8929], ["O", 0.4598, 0.3544, 0.7836], ["O", 0.8414, 0.0138, 0.369], ["O", 0.1994, 0.7654, 0.2452], ["Nb", 0.3993, 0.2759, 0.8518], ["O", 0.4868, 0.3684, 0.5317], ["O", 0.546, 0.7632, 0.6622], ["O", 0.8638, 0.2631, 0.5462], ["Nb", 0.0707, 0.1755, 0.8063], ["O", 0.3437, 0.3738, 0.2611], ["O", 0.9295, 0.6262, 0.2641], ["Nb", 0.8011, 0.1811, 0.6139], ["O", 0.0981, 0.6147, 0.352], ["Nb", 0.4061, 0.455, 0.7343], ["O", 0.0178, 0.9943, 0.7754], ["O", 0.281, 0.2112, 0.453], ["O", 0.7202, 0.46, 0.603], ["Nb", 0.424, 0.0076, 0.769], ["O", 0.562, 0.8895, 0.41], ["Si", 0.4997, 0.411, 0.2788], ["O", 0.1995, 0.1603, 0.8556], ["O", 0.904, 0.8869, 0.46], ["O", 0.4146, 0.1049, 0.8275], ["O", 0.8189, 0.05, 0.6616], ["O", 0.5342, 0.9636, 0.71], ["O", 0.3458, 0.6284, 0.3641], ["O", 0.2584, 0.7436, 0.4427], ["O", 0.388, 0.4325, 0.8801], ["Si", 0.9076, 0.5248, 0.7488], ["O", 0.6089, 0.1832, 0.5961], ["Nb", 0.4826, 0.9858, 0.562], ["O", 0.3197, 0.5854, 0.7235], ["O", 0.4225, 0.2325, 0.6243], ["Nb", 0.4919, 0.7679, 0.7379], ["Nb", 0.7461, 0.0624, 0.7286], ["O", 0.7701, 0.6022, 0.4994], ["Nb", 0.7504, 0.9046, 0.4261], ["Nb", 0.5982, 0.2947, 0.6651], ["O", 0.7046, 0.3077, 0.4825], ["O", 0.7638, 0.0531, 0.4723], ["Nb", 0.8543, 0.7955, 0.5263], ["Nb", 0.3116, 0.697, 0.3027], ["O", 0.7877, 0.494, 0.7009], ["O", 0.3432, 0.8685, 0.3416], ["O", 0.2032, 0.5133, 0.2715], ["O", 0.7504, 0.7369, 0.6032], ["O", 0.833, 0.4185, 0.7982], ["O", 0.5391, 0.3093, 0.9019], ["Nb", 0.8471, 0.2496, 0.4674], ["O", 0.0037, 0.2027, 0.2818], ["Nb", 0.8365, 0.6501, 0.6448], ["O", 0.038, 0.7402, 0.664], ["O", 0.4085, 0.8304, 0.7911], ["O", 0.5748, 0.5519, 0.3164], ["Nb", 0.1791, 0.3409, 0.3041], ["O", 0.0304, 0.9595, 0.557], ["O", 0.2122, 0.3275, 0.7704], ["O", 0.7934, 0.2235, 0.3933], ["O", 0.7392, 0.2331, 0.6807], ["O", 0.1131, 0.9934, 0.6671], ["O", 0.47, 0.0053, 0.4918], ["O", 0.0006, 0.4527, 0.4508], ["Nb", 0.116, 0.8974, 0.6067], ["O", 0.0237, 0.2265, 0.4698], ["Nb", 0.8324, 0.1692, 0.3239], ["O", 0.2737, 0.3852, 0.665], ["O", 0.533, 0.4274, 0.4111], ["O", 0.8455, 0.7699, 0.7008], ["H", 0.6964, 0.4955, 0.2318], ["H", 0.5568, 0.8833, 0.2703], ["H", 0.2312, 0.8641, 0.2496], ["H", 0.0942, 0.7152, 0.2471], ["H", 0.6051, 0.2719, 0.9002], ["H", 0.4612, 0.5169, 0.8963], ["H", 0.0107, 0.5357, 0.8795], ["H", 0.064, 0.4378, 0.9012]]}, "structure_after_r2scan": {"lattice_angstrom": [[11.0, 0.0, 0.0], [-5.5, 9.526, 0.0], [0.0, 0.0, 24.881]], "sites_fractional": [["Mo", 0.2184, 0.6276, 0.0643], ["S", 0.8857, 0.293, 0.0016], ["S", 0.8846, 0.2943, 0.1273], ["Mo", 0.3845, 0.9608, 0.0648], ["S", 0.0523, 0.6282, 0.0012], ["S", 0.0511, 0.6266, 0.1268], ["Mo", 0.217, 0.127, 0.0649], ["S", 0.8849, 0.7947, 0.0016], ["S", 0.8842, 0.7934, 0.1273], ["Mo", 0.3841, 0.4604, 0.0645], ["S", 0.051, 0.1272, 0.0019], ["S", 0.0506, 0.1271, 0.1278], ["Mo", 0.5512, 0.7942, 0.0643], ["S", 0.2169, 0.4601, 0.0016], ["S", 0.2183, 0.461, 0.1274], ["Mo", 0.5512, 0.2941, 0.0643], ["S", 0.218, 0.9612, 0.0019], ["S", 0.2173, 0.9603, 0.1274], ["Mo", 0.7184, 0.6273, 0.0641], ["S", 0.3825, 0.2925, 0.0024], ["S", 0.3845, 0.2941, 0.1273], ["Mo", 0.8843, 0.9607, 0.0646], ["S", 0.5511, 0.6271, 0.0016], ["S", 0.5515, 0.6275, 0.1269], ["Mo", 0.7178, 0.1275, 0.0644], ["S", 0.3848, 0.7948, 0.0016], ["S", 0.3849, 0.7938, 0.1273], ["Mo", 0.8858, 0.4605, 0.0637], ["S", 0.5504, 0.1268, 0.0019], ["S", 0.5515, 0.1281, 0.1275], ["Mo", 0.051, 0.7939, 0.0644], ["S", 0.7188, 0.4607, 0.0013], ["S", 0.7207, 0.4609, 0.1258], ["Mo", 0.0513, 0.2937, 0.0648], ["S", 0.7181, 0.9611, 0.0016], ["S", 0.7173, 0.9606, 0.1273], ["O", 0.4179, 0.8036, 0.5625], ["O", 0.9838, 0.3265, 0.6401], ["Nb", 0.0384, 0.8794, 0.7336], ["Nb", 0.3736, 0.3881, 0.6062], ["Nb", 0.3987, 0.9189, 0.4118], ["O", 0.5225, 0.4609, 0.6798], ["O", 0.4896, 0.1947, 0.7195], ["O", 0.6911, 0.0641, 0.2899], ["O", 0.0725, 0.3828, 0.3678], ["Nb", 0.1522, 0.5488, 0.4143], ["O", 0.9571, 0.2109, 0.8604], ["Nb", 0.1948, 0.3117, 0.4871], ["O", 0.9702, 0.7032, 0.7704], ["O", 0.6529, 0.0023, 0.5829], ["O", 0.9494, 0.7292, 0.5782], ["O", 0.4749, 0.2974, 0.3161], ["O", 0.5314, 0.6392, 0.7651], ["O", 0.2631, 0.4922, 0.4592], ["O", 0.2354, 0.9442, 0.7478], ["O", 0.8472, 0.3614, 0.2994], ["O", 0.5855, 0.4485, 0.2259], ["Nb", 0.5661, 0.7789, 0.5889], ["O", 0.0202, 0.466, 0.8695], ["Nb", 0.1341, 0.4849, 0.6742], ["O", 0.2439, 0.2776, 0.3559], ["O", 0.2975, 0.9643, 0.5903], ["Si", 0.6424, 0.5782, 0.3766], ["Nb", 0.3881, 0.2584, 0.3861], ["O", 0.669, 0.7216, 0.4039], ["O", 0.786, 0.57, 0.3685], ["Nb", 0.663, 0.4332, 0.5286], ["O", 0.9131, 0.2049, 0.7632], ["Nb", 0.8217, 0.2721, 0.8349], ["O", 0.3918, 0.0912, 0.3982], ["O", 0.2106, 0.3071, 0.5635], ["O", 0.4639, 0.5797, 0.5848], ["O", 0.658, 0.1387, 0.7913], ["O", 0.4717, 0.7892, 0.2627], ["O", 0.0236, 0.5162, 0.7261], ["O", 0.6851, 0.9043, 0.7601], ["O", 0.1817, 0.6106, 0.6259], ["O", 0.6783, 0.8146, 0.5187], ["Nb", 0.9082, 0.5457, 0.3206], ["O", 0.7275, 0.2488, 0.8934], ["O", 0.4548, 0.3705, 0.7855], ["O", 0.8348, 0.0267, 0.373], ["O", 0.1947, 0.7817, 0.244], ["Nb", 0.3994, 0.2971, 0.8547], ["O", 0.4814, 0.3846, 0.5323], ["O", 0.5419, 0.779, 0.6625], ["O", 0.855, 0.2789, 0.5478], ["Nb", 0.0682, 0.1894, 0.808], ["O", 0.3394, 0.4031, 0.2629], ["O", 0.9222, 0.6369, 0.2612], ["Nb", 0.7953, 0.1968, 0.6146], ["O", 0.0936, 0.6306, 0.3496], ["Nb", 0.4017, 0.4696, 0.7355], ["O", 0.0137, 0.0095, 0.7757], ["O", 0.2742, 0.2191, 0.4554], ["O", 0.7123, 0.4743, 0.6043], ["Nb", 0.4259, 0.0282, 0.7721], ["O", 0.5516, 0.8946, 0.4117], ["Si", 0.4932, 0.4288, 0.2789], ["O", 0.1979, 0.1784, 0.8562], ["O", 0.8976, 0.8993, 0.4622], ["O", 0.4106, 0.1216, 0.8295], ["O", 0.8111, 0.0627, 0.662], ["O", 0.5278, 0.9768, 0.7099], ["O", 0.316, 0.5926, 0.3517], ["O", 0.2527, 0.7492, 0.4383], ["O", 0.3884, 0.4516, 0.8837], ["Si", 0.901, 0.539, 0.7506], ["O", 0.6012, 0.197, 0.5968], ["Nb", 0.4752, 0.9994, 0.561], ["O", 0.3155, 0.6012, 0.7245], ["O", 0.4149, 0.2478, 0.6242], ["Nb", 0.4864, 0.7846, 0.7384], ["Nb", 0.7413, 0.0778, 0.7291], ["O", 0.767, 0.6143, 0.501], ["Nb", 0.7402, 0.9135, 0.4284], ["Nb", 0.5908, 0.309, 0.6653], ["O", 0.6924, 0.3162, 0.4832], ["O", 0.7515, 0.0643, 0.4745], ["Nb", 0.8488, 0.8074, 0.528], ["Nb", 0.3002, 0.7017, 0.298], ["O", 0.7829, 0.5099, 0.7024], ["O", 0.3447, 0.8685, 0.3399], ["O", 0.173, 0.5249, 0.2639], ["O", 0.744, 0.7516, 0.6036], ["O", 0.8264, 0.4322, 0.7999], ["O", 0.5454, 0.3287, 0.9004], ["Nb", 0.8346, 0.2587, 0.4672], ["O", 0.009, 0.2218, 0.2834], ["Nb", 0.83, 0.6667, 0.6471], ["O", 0.035, 0.7571, 0.666], ["O", 0.4072, 0.8493, 0.7927], ["O", 0.5747, 0.5666, 0.3175], ["Nb", 0.1779, 0.376, 0.3051], ["O", 0.0249, 0.9725, 0.5584], ["O", 0.2055, 0.343, 0.7709], ["O", 0.7857, 0.2359, 0.3944], ["O", 0.7329, 0.2487, 0.6812], ["O", 0.1101, 0.0106, 0.668], ["O", 0.4601, 0.0156, 0.4906], ["O", 0.991, 0.4688, 0.4533], ["Nb", 0.1115, 0.9119, 0.6086], ["O", 0.0127, 0.2371, 0.47], ["Nb", 0.8377, 0.1862, 0.3245], ["O", 0.2676, 0.3977, 0.6666], ["O", 0.5341, 0.4375, 0.4119], ["O", 0.8413, 0.7858, 0.7016], ["H", 0.6859, 0.5093, 0.2281], ["H", 0.5533, 0.8836, 0.2688], ["H", 0.2253, 0.8806, 0.2466], ["H", 0.0896, 0.73, 0.2437], ["H", 0.6097, 0.289, 0.9], ["H", 0.4534, 0.5269, 0.9067], ["H", 0.0132, 0.5469, 0.8798], ["H", 0.0627, 0.4446, 0.8994]]}, "definitions": "The barrier for holes is the channel's valence edge less the insulator's, and that for electrons is the insulator's conduction edge less the channel's. By our own rule, the glass's valence edge passes over one filled level for every 20 anions, which in oxides usually puts it 0.2 to 0.7 eV under the highest, and with nitrogen can put it further. Its conduction edge passes over up to as many empty levels that are spread over fewer than ten atoms.", "run_times": ["r²SCAN and HSE06 on the channel in our DFT code, 2 runs (3 to 12 atoms): 8 to 30 s each on 16 vCPUs (AMD EPYC, Intel Xeon).", "melt, quench and vibrations of the glass with PET-MAD, 6 runs (100 atoms): 766 to 1,734 s each on 4 vCPUs (AMD EPYC, Intel Xeon).", "r²SCAN relaxation of the glass in our DFT code, 6 runs (100 atoms): 225 to 1,044 s each on 16 vCPUs (AMD EPYC, Intel Xeon).", "levels of the glass in our DFT code, once with HSE06 and twice with dielectric-dependent PBE0, 6 runs (100 atoms): 267 to 774 s each on 16 vCPUs (AMD EPYC, Intel Xeon).", "melt and quench of the film with PET-MAD, 16 runs (119 atoms): 1,344 to 2,400 s each on 4 vCPUs (AMD EPYC).", "relaxation of the sheet on the film with PET-MAD and D3, 16 runs (155 atoms): 226 to 376 s each on 4 vCPUs (AMD EPYC, Intel Xeon).", "r²SCAN+rVV10 relaxation of the stack in our DFT code, 16 runs (155 atoms): 56 to 129 s each on 16 vCPUs (AMD EPYC, Intel Xeon)."]}